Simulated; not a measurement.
{"formula": "Ca2MnGeO6", "space_group": "P2_1/c", "property": "lattice thermal conductivity", "of": {"temperature_K": 600}, "method": {"name": "the phonons' Boltzmann equation with three-phonon, four-phonon and isotope scattering but none by spins, and wave-like tunnelling between branches, on forces from r²SCAN+U", "program": "The DFT code, phono3py 4.13 and FourPhonon 1.3, with our own scripts for the force constants", "known_error": "In our test of r²SCAN near 300 K on 7 crystals with such strongly damped phonons, it was typically a factor of 1.4 from the measured value, and mostly too low. None of those was a metal or a magnet, or held hydrogen."}, "notes": ["The crystal is taken as perfectly ordered, and any mixing of its elements on one kind of site, as in a solid solution, would usually lower the conductivity, and greatly if their masses differ widely.", "The conductivity is a mean over directions, for the perfect lattice as it is at 0 K, whether or not that survives to this temperature.", "The force constants were fitted to the forces in 70 randomly displaced supercells, with Born charges found by perturbation theory with PBEsol+U, on the crystal as relaxed in that, with a U of 3.9 eV on Mn.", "The forces are those of the ferromagnetic state that was calculated, at 0 K. Heat that the spins carry is left out, and so is their scattering of phonons. That scattering would lower the lattice's part, above all where the spins are disordered. In our test at 300 K, MnF₂, MnO and MnTe, and NiO and Fe₂O₃ with a U, came out at 0.7 to 1.4 times their measured conductivities, but Cr₂O₃ at 3.4 times.", "The strongest bonds set the cubic forces' share, which says little of a loosely held atom.", "The carriers' medians are weighted by the heat that each mode carries, and that of the free path needn't be the product of the other two. These medians follow whichever modes still carry the heat, so more scattering can raise them.", "Branches are counted from the lowest at each wavevector.", "The phonons' mesh has 405 wavevectors, and a listed mode's share of the heat is that of all its equivalent wavevectors together. The modes nearest Γ also stand for the longer waves that the mesh misses, so their shares, and those of the lowest frequencies, depend on the mesh.", "Tunnelling between branches is in the conductivity, and is left out of the shares of the heat and of the medians.", "An element's sites are numbered in the order in which the structure lists them.", "The heat capacity and the diffusivity too are the vibrations' alone.", "Wavevectors q are in the reciprocal axes of the conventional cell.", "The remaining notes are on the crystal's structure and ground state.", "In our tests on oxides, the gap in r²SCAN with a U missed measured ones by 0.5 eV on average, and was about as often too wide as too narrow.", "r²SCAN+U can choose the wrong magnetic order, or give one to a crystal that really has none."], "caution": "Some of these results are doubtful; see the notes after them.", "structure": {"cell": {"a": 5.261, "b": 5.289, "c": 9.114, "beta": 125.23}, "sites": [["Ca", "4e", 0.2428, 0.0369, 0.75], ["Mn", "2a", 0, 0, 0], ["Ge", "2d", 0.5, 0, 0.5], ["O", "4e", 0.1775, 0.2125, 0.4638], ["O", "4e", 0.2518, 0.7146, 0.4635], ["O", "4e", 0.3209, 0.0124, 0.251]], "relaxed_in": "r²SCAN+U (U = 1.7 eV on Mn)", "starting_structure": "a calculated one from the Alexandria database"}, "values": {"conductivity_W_per_m_K": 4.1, "conductivity_by_axis_W_per_m_K": {"a": 4.0, "b": 4.0, "c": 4.2}, "principal_conductivities_W_per_m_K": [4.0, 4.0, 4.4], "isotopically_pure_conductivity_W_per_m_K": 4.1, "conductivity_in_100_nm_grains_W_per_m_K": 3.5, "conductivity_by_axis_within_one_100_nm_grain_W_per_m_K": {"a": 3.4, "b": 3.4, "c": 3.6}, "frequency_below_which_heat_is_carried_in_100_nm_grains_cm-1": {"50%": 99, "90%": 310}, "percent_of_heat_by_the_lowest_three_branches_in_100_nm_grains": 67, "lattice_thermal_diffusivity_mm2_per_s": 1.1, "isochoric_heat_capacity_MJ_per_m3_K": 3.71, "heat_carriers": {"median_free_path_nm": 15, "median_speed_km_per_s": 4.4, "median_lifetime_ps": 3.5, "percent_of_heat_capacity_that_carries_half_the_heat": 0.49}, "frequency_below_which_heat_is_carried_cm-1": {"50%": 91, "90%": 281}, "percent_of_heat_by_frequency_cm-1": {"0 to 50": 16, "50 to 100": 43, "100 to 150": 17, "150 to 200": 5, "200 to 250": 6, "250 to 300": 3, "300 to 350": 3, "350 to 400": 2, "over 400": 4}, "percent_of_heat_by_branch": {"1": 19, "2": 28, "3": 26, "4": 2, "5": 2, "6": 1, "7 to 60": 22}, "modes_that_carry_the_most_heat": [{"branch": 3, "at": "q = (1/9, 0, 0)", "equivalent_wavevectors": 2, "frequency_cm-1": 73, "speed_km_per_s": 8.3, "lifetime_ps": 8.7, "percent_of_heat": 3.8}, {"branch": 3, "at": "q = (1/9, 0, −1/5)", "equivalent_wavevectors": 2, "frequency_cm-1": 68, "speed_km_per_s": 8.2, "lifetime_ps": 8.8, "percent_of_heat": 3.6}, {"branch": 3, "at": "q = (0, 1/9, 0)", "equivalent_wavevectors": 2, "frequency_cm-1": 56, "speed_km_per_s": 7.7, "lifetime_ps": 9.9, "percent_of_heat": 3.1}, {"branch": 2, "at": "q = (0, 1/9, 0)", "equivalent_wavevectors": 2, "frequency_cm-1": 36, "speed_km_per_s": 5.2, "lifetime_ps": 22, "percent_of_heat": 3.1}, {"branch": 3, "at": "q = (0, 1/9, 1/5)", "equivalent_wavevectors": 4, "frequency_cm-1": 97, "speed_km_per_s": 8.1, "lifetime_ps": 4.6, "percent_of_heat": 3.1}, {"branch": 3, "at": "q = (1/9, 1/9, −1/5)", "equivalent_wavevectors": 4, "frequency_cm-1": 88, "speed_km_per_s": 7.9, "lifetime_ps": 3.7, "percent_of_heat": 2.3}, {"branch": 2, "at": "q = (0, 0, 1/5)", "equivalent_wavevectors": 2, "frequency_cm-1": 49, "speed_km_per_s": 5.3, "lifetime_ps": 13, "percent_of_heat": 2.3}, {"branch": 3, "at": "q = (1/9, 1/9, 0)", "equivalent_wavevectors": 4, "frequency_cm-1": 91, "speed_km_per_s": 7.9, "lifetime_ps": 3.6, "percent_of_heat": 2.2}], "heat_capacity_weighted_anharmonic_linewidth_percent_of_frequency": 4.6, "cubic_forces_at_classical_thermal_displacements_percent_of_harmonic": 21, "four_phonon_percent_of_heat_carrying_phonons_scattering": 12, "tunnelling_percent_of_conductivity": 27}, "ground_state": {"method": "r²SCAN+U", "program": "dft", "energy_above_hull_meV_per_atom": 50, "magnetic_order": "ferromagnetic"}, "notes_on_the_results": {"notes": ["The direction of the lowest principal value lies 9° from a.", "The conductivity would be 11% higher without four-phonon scattering, and unchanged in the relaxation-time approximation.", "Our own correction for the longest sound waves, which phono3py's mesh samples poorly, gives 12% of the conductivity.", "The grains' walls are taken to scatter every phonon. The conductivity in grains includes 1.1 W/(m K) of tunnelling, which was calculated again with the walls' scattering added to the modes' widths. The values by axis within one grain include tunnelling.", "Tunnelling isn't calculated again for the mean values without four-phonon scattering and with one isotope of each element, but is held at 1.1 W/(m K).", "By the fitted force constants, the lowest optical mode at Γ is 148 cm⁻¹, with 42% of its kinetic energy on Ca, 26% on Ge and 23% on O (12% on O1); and the lowest mode of the waves that double the cell, at q = (0, 0, 1/2), is 104 cm⁻¹, moving the atoms mostly along a, with 29% of its kinetic energy on Ca, 28% on O (10% on O1 and 10% on O2), 27% on Ge and 16% on Mn. A mode can be low because its atoms are heavy, so these shares needn't show which atom is held most loosely.", "At 600 K its phonons are strongly damped. Heat then also shifts their frequencies, which is left out, and can change the value by a third or more.", "A separate calculation of its harmonic spectrum, by frozen waves, found no imaginary mode at its own wavevectors."]}, "run_times": {"this_property": ["Drawing of randomly displaced supercells: 2 s on 4 vCPUs (Intel Xeon).", "r²SCAN+U single point, 74 runs (spin-polarised): from 13 s (60 atoms, 12 k-points) to 2.3 min (100 atoms, 12 k-points) on 16 vCPUs, summing to 46 min.", "PBEsol+U single point (20 atoms, 48 k-points, spin-polarised): 25 s on 4 vCPUs (Intel Xeon).", "PBEsol+U single point (20 atoms, 200 k-points, spin-polarised): 11 s on 16 vCPUs (AMD EPYC).", "PBEsol+U relaxation (20 atoms, 48 k-points, spin-polarised, 5 steps): 13 s on 16 vCPUs (Intel Xeon).", "PBEsol+U single point with band energies, 2 runs (20 atoms, 200 k-points, spin-polarised): 11 s (bands at 20 k-points) and 25 s (bands at 104 k-points) on 16 vCPUs (AMD EPYC).", "PBEsol+U DFPT permittivity and Born charges with their ground state (20 atoms, 120 k-points, further k-points of its own for the field's response, spin-polarised): 57 s on 16 vCPUs (AMD EPYC).", "phono3py and FourPhonon, phonon Boltzmann transport with three-phonon scattering and randomly sampled four-phonon processes, after a fit of force constants to given forces (20 atoms, 405 three-phonon q-points): 5.5 min on 16 vCPUs (Intel Xeon).", "Together these used 14 vCPU-hours."]}}